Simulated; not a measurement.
{"formula": "CdSnSb2", "space_group": "I-42d", "property": "Seebeck coefficient against doping and temperature", "of": {"carriers": "electrons"}, "method": {"name": "Boltzmann equation at a constant relaxation time, on HSE06's bands with spin–orbit coupling, as our own script fitted them to its levels and r²SCAN's", "program": "The DFT code and BoltzTraP2 26.3.1", "known_error": "In our tests on five undoped semimetals at 300 K, it had the wrong sign in two, and missed the measured coefficients by 8 to 79 μV/K, while it gave another, Fe₂VAl, a false gap of about 1 eV. In later tests with the DFT code on ScAs and WSi₂, whose bands overlap by over 1 eV, it had the right signs, and missed their small coefficients by up to 7 μV/K. In our tests on 16 doped crystals with gaps under 1 eV in r²SCAN, it missed 66 measured coefficients by 20 μV/K in the median, and nine in ten by under 70."}, "notes": ["BoltzTraP2 interpolated the bands from 150 k-points that symmetry leaves distinct, and misses further points near the edges by about 3 meV.", "The undoped values hang on the gap, and the coefficient above all on the assumption that electrons and holes have the same relaxation time.", "Each mass is that of one parabolic band with as many electrons and the same conductivity or Seebeck coefficient. Those are of the electrons alone, and count the undoped crystal's own among them.", "The values without an axis are for grains of all orientations side by side.", "While one sign of carrier conducts, the coefficient depends on how the relaxation time changes with energy, and not on its length. The second set of values has scattering in proportion to the density of states, which in doped crystals missed measurements by more, nearly always falling short, and sometimes had the wrong sign.", "Doping only moves the Fermi level in the static crystal's bands, which is crude at 10²¹ per cm³. Phonon drag and polarons are left out, and whether the crystal can be so doped or so heated isn't calculated."], "caution": "Some of these results are doubtful; see the notes after them.", "structure": {"cell": {"a": 6.531, "c": 12.904}, "sites": [["Cd", "4a", 0, 0, 0], ["Sn", "4b", 0, 0, 0.5], ["Sb", "8d", 0.2481, 0.25, 0.125]], "relaxed_in": "r²SCAN+rVV10", "starting_structure": "a calculated one from the Materials Project"}, "values": {"seebeck_coefficient_microvolt_per_K": null}, "ground_state": {"method": "r²SCAN+rVV10", "program": "dft", "energy_above_hull_meV_per_atom": 0, "magnetic_order": "none"}, "notes_on_the_results": {"notes": ["The fit to HSE06's levels misses by more than our check allows. So the figures are only a guide, and aren't counted as this crystal's values.", "The bands are r²SCAN's, corrected by a fit to HSE06's own levels at 59 k-points. Near the edges the fit misses a point that is left out of it by about 35 meV, on average.", "The bands have a gap of 0.02 eV, against a gap of 0.02 eV in r²SCAN with spin–orbit coupling. A narrow gap or an overlap can change much with the method, and these results with it.", "Within 0.3 eV of their bottom, the conduction bands have minima at Γ (one valley). Near the valence band's top the fit misses one of HSE06's own levels by 25 meV.", "If the real crystal has a gap, even HSE06 may leave it too narrow or closed, since the structure was relaxed without one, which can move the bonds that set it.", "The undoped crystal's own electrons and holes change the coefficient by 10 μV/K or more up to 10¹⁸ per cm³ at 600 K and up to 10¹⁹ at 900 K, and the second set's often at heavier doping and lower temperature too. Those values hang on the gap, and on giving electrons and holes the same relaxation time.", "A null Seebeck coefficient at one doping is where the Fermi level would lie over 0.5 eV beyond the gap, which wasn't calculated.", "The highest power factor is sought among the dopings of 10¹⁷ to 10²¹ per cm³ that give the coefficient the carriers' own sign, and leave the Fermi level within 0.5 eV of the gap. At 300, 600 and 900 K it is still rising at one of those limits. At 300 K its coefficient is under 100 μV/K in size, so the carriers' own conduction of heat would leave a poor thermoelectric.", "The remaining notes are on the crystal's structure and ground state.", "The ground state's bands, in r²SCAN+rVV10, touch or overlap only slightly, and that functional can close a real gap."]}, "run_times": {"this_property": ["r²SCAN single point, 2 runs (8 atoms): 8 s (32 k-points) and 24 s (392 k-points) on 4 vCPUs (AMD EPYC).", "r²SCAN single point with band energies, 2 runs (8 atoms, 200 k-points): 17 s (bands at 90 k-points) and 25 s (bands at 279 k-points) on 16 vCPUs (AMD EPYC).", "r²SCAN single point with band energies, 3 runs (8 atoms, 200 k-points): from 18 s (bands at 27 k-points) to 21 s (bands at 13 k-points) on 4 vCPUs (AMD EPYC), summing to 58 s.", "r²SCAN+SOC single point with band energies, 5 runs (8 atoms, 200 k-points): from 24 s (bands at 5 k-points) to 80 s (bands at 83 k-points) on 16 vCPUs (AMD EPYC), summing to 4.1 min.", "Gaussian-process model of a hybrid's correction to the bands, 5 runs: 1 to 2 s each on 4 vCPUs (AMD EPYC), summing to 9 s.", "HSE06+SOC single point with band energies, 4 runs (8 atoms, 16 k-points, light settings): from 7.8 min (bands at 12 k-points) to 11 min (bands at 18 k-points) on 16 vCPUs (AMD EPYC), summing to 35 min.", "BoltzTraP2, band interpolation and Boltzmann transport (8 atoms, 10 bands, 150 irreducible k-points): 7 s on 4 vCPUs (AMD EPYC).", "BoltzTraP2, band interpolation and search for valleys (8 atoms, 10 bands, 150 irreducible k-points): 6 s on 4 vCPUs (AMD EPYC).", "Together these used 11 vCPU-hours."]}}